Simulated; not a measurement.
{"formula": "Sn5BiSb4", "space_group": "I4/mmm", "property": "relaxed structure and formation energy", "method": {"name": "r²SCAN+rVV10", "program": "dft"}, "notes": ["A learned potential took the relaxation's first steps, and DFT finished it. No distortion of lower symmetry was looked for, except any that an order of spins or orbitals brings, so the crystal may be unstable against one.", "The values with spin–orbit coupling rest on a further run, with no atom moved. All the others leave it out.", "The hull is built from a list of measured and predicted phases of these elements, in the same method. Most of those were relaxed by a learned potential and then loosely by DFT, which in a few left the potential's cell as it was.", "Without spin–orbit coupling, which lowers free atoms of Tl, Pb, Bi and Po, the cohesive energy is too high.", "The states at the Fermi level are averaged over about 0.1 eV.", "A label such as Sn1 counts that element's sites, in the structure's order.", "Our list of phases has no other structure of this formula, so none was compared."], "structure": {"cell": {"a": 4.35, "c": 30.586}, "sites": [["Sn", "2a", 0, 0, 0], ["Sn", "4e", 0, 0, 0.1996], ["Sn", "4e", 0, 0, 0.3977], ["Bi", "2b", 0, 0, 0.5], ["Sb", "4e", 0, 0, 0.1003], ["Sb", "4e", 0, 0, 0.2993]], "relaxed_in": "r²SCAN+rVV10", "before_relaxation": {"source": "a calculated one from the Alexandria database", "space_group": "I4/mmm", "cell": {"a": 4.405, "c": 31.018}, "sites": [["Sn", "2a", 0, 0, 0], ["Sn", "4e", 0, 0, 0.1994], ["Sn", "4e", 0, 0, 0.3974], ["Bi", "2b", 0, 0, 0.5], ["Sb", "4e", 0, 0, 0.1002], ["Sb", "4e", 0, 0, 0.2992]]}}, "values": {"formation_energy_eV_per_atom": 0.011, "energy_above_hull_meV_per_atom": 23, "cohesive_energy_eV_per_atom": 3.09, "band_gap_eV": 0.0, "states_at_fermi_level_per_eV_per_atom": 0.38, "unenhanced_sommerfeld_coefficient_mJ_per_K2_per_mol_of_atoms": 0.9, "density_g_per_cm3": 7.4, "volume_Å3_per_atom": 28.94, "magnetic_order": "none", "formation_energy_with_spin_orbit_eV_per_atom": 0.013, "band_gap_with_spin_orbit_eV": 0.0, "states_at_fermi_level_with_spin_orbit_per_eV_per_atom": 0.39, "dimensions_of_bonding": 3, "is_polar": false, "nearest_neighbours_Å": {"Sn–Sb": 3.01, "Sn–Bi": 3.08}, "neighbours": {"Sn1": "2 Sb at 3.07 Å and 4 Bi at 3.08 Å", "Sn2": "6 Sb (1 at 3.04, 1 at 3.05 and 4 at 3.08 Å) [octahedron]", "Sn3": "5 Sb (1 at 3.01 and 4 at 3.08 Å) and 1 Bi at 3.13 Å", "Bi": "6 Sn (4 at 3.08 and 2 at 3.13 Å) [octahedron]", "Sb1": "6 Sn (1 at 3.04, 1 at 3.07 and 4 at 3.08 Å) [octahedron]", "Sb2": "6 Sn (1 at 3.01, 1 at 3.05 and 4 at 3.08 Å) [octahedron]"}, "lowest_mixture_of_other_formulas": [{"formula": "SnSb", "space_group": "C2/m", "share_of_atoms": 0.6, "formation_energy_eV_per_atom": -0.014, "structure_is_by_analogy": true}, {"formula": "BiSb", "space_group": "R3m", "share_of_atoms": 0.2, "formation_energy_eV_per_atom": -0.015, "structure_is_from": "the Materials Project"}, {"formula": "Sn", "share_of_atoms": 0.2}], "energy_above_that_mixture_meV_per_atom": 23}, "notes_on_the_results": {"notes": ["The formation energy is relative to grey Sn, rhombohedral Bi and rhombohedral Sb.", "No moments survive from a start with parallel spins."], "on_the_method": {"known_error": "On compounds with a large volume per atom in our tests, it missed measured formation enthalpies by 0.06 eV per atom and volumes by 1.7% on average. Its competing phases and elements may have used any of our builds. Put on one zero, their energies agreed within 0.13 meV per atom in nine of ten, but about one magnetic run in fifty ended in another state."}}, "run_times": {"relaxation_and_ground_state": ["The learned potential PET-MAD, first guess at the structure, which DFT may not use (10 atoms): 19 s on 4 vCPUs (AMD EPYC).", "r²SCAN+rVV10 single point, 4 runs (10 atoms): from 11 s (128 k-points, light settings) to 19 s (49 k-points, spin-polarised) on 4 vCPUs (AMD EPYC), summing to 61 s.", "r²SCAN+rVV10 relaxation, 2 runs (10 atoms): 9 s (144 k-points, 5 steps) and 9 s (324 k-points, 4 steps) on 16 vCPUs (AMD EPYC).", "r²SCAN+rVV10 single point with band energies (10 atoms, 243 k-points, bands at 91 k-points): 12 s on 16 vCPUs (AMD EPYC).", "r²SCAN+rVV10 single point with density of states (10 atoms, 81 k-points, 648-point k-mesh for the density of states): 11 s on 16 vCPUs (AMD EPYC).", "r²SCAN+rVV10+SOC single point with density of states (10 atoms, 81 k-points, 648-point k-mesh for the density of states): 13 s on 16 vCPUs (AMD EPYC).", "Together these used 20 vCPU-minutes."]}}